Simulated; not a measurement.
{"formula": "AgTcCl5", "space_group": "P-1", "property": "refractive index and optical absorption", "method": {"name": "r²SCAN+rVV10 by independent particles, moved to HSE06's gap, without excitons, local fields, phonons or spin–orbit coupling", "program": "dft", "known_error": "We have no test on magnets, and in our tests on 54 other crystals with direct gaps over 1.2 eV, it missed the refractive index measured below the gap by 3% on average."}, "notes": ["In a magnet one shift for all transitions is crude, and those within an ion's own shell, which colour many such crystals, are missing. Local fields would lower the index and the absorption most for light polarised perpendicular to its layers. In our tests on four layered semiconductors, that index less the one within the layers was 0.2 to 0.6 too high, so a large birefringence may be half the real one, and a small one many times too small or of the wrong sign.", "The onsets share the error of HSE06's gap. In our one test on a magnet of a 4d or 5d metal HSE06's gap was about 2 eV wider than the measured one, and in 44 magnetic insulators of 3d metals it missed by 0.7 eV on average.", "The remaining notes are on the crystal's structure and ground state.", "Without a U, the gap in r²SCAN+rVV10 of a compound with moments on an open d shell can be several times too narrow.", "r²SCAN+rVV10 can choose the wrong magnetic order, or give one to a crystal that really has none."], "caution": "Some of these results are doubtful; see the notes after them.", "structure": {"cell": {"a": 6.815, "b": 7.8, "c": 8.068, "alpha": 104.12, "beta": 112.53, "gamma": 103.06}, "sites": [["Ag", "2i", 0.2312, 0.8034, 0.6891], ["Tc", "1a", 0, 0, 0], ["Tc", "1h", 0.5, 0.5, 0.5], ["Cl", "2i", 0.0142, 0.0381, 0.7264], ["Cl", "2i", 0.2224, 0.4272, 0.6026], ["Cl", "2i", 0.2338, 0.3317, 0.1627], ["Cl", "2i", 0.3123, 0.8998, 0.0665], ["Cl", "2i", 0.4124, 0.7632, 0.4593]], "relaxed_in": "r²SCAN+rVV10", "starting_structure": "a calculated one from the Alexandria database"}, "values": {"refractive_index_at_long_wavelengths": 2.18, "electronic_permittivity": 4.75, "refractive_index_at_589_nm": 2.61, "refractive_index_at_589_nm_by_polarisation": {"at 38° from c": 2.27, "at 52° from c": 2.57, "nearly perpendicular to the bc plane": 2.95}, "birefringence_at_long_wavelengths": 0.184, "birefringence_at_589_nm": 0.679, "abbe_number": null, "onset_of_direct_absorption_at_1_per_μm_eV": 2.12, "onset_above_band_gap_eV": 0.16, "onset_of_direct_absorption_at_10_per_μm_eV": 2.37, "direct_absorption_at_589_nm_per_μm": 0.53, "efficiency_of_an_ideal_solar_cell_0.5_μm_thick_by_direct_absorption_percent": 18.9}, "ground_state": {"method": "r²SCAN+rVV10", "program": "dft", "energy_above_hull_meV_per_atom": 53, "magnetic_order": "antiferromagnetic"}, "notes_on_the_results": {"notes": ["Every transition is moved up by 0.96 eV, which makes the least direct gap 1.97 eV, as in HSE06. That is also its band gap, to within 0.02 eV.", "The transition across r²SCAN+rVV10's least direct gap is forbidden or nearly so: its Kane energy 2|p|²/m is under 0.01 eV. No transition at that point up to 3.0 eV higher has a mean Kane energy of 1 eV.", "Some polarisation reaches 1 per μm at 2.10 eV, and at 2.31 eV all of them do, a spread of 0.21 eV. The first polarisation lies at 46° from a and the last at 36° from c, 86° apart.", "Up to 9 eV, the mean ε₂, smoothed by 0.1 eV, has 5 peaks, of which the lowest in energy and the most prominent are 2.8 at 2.6 eV, 3.0 at 3.8 eV, 3.3 at 6.4 eV and 3.2 at 7.2 eV.", "Light of 589 nm lies above the direct gap, so the index there is the real part of a complex one, which we haven't tested and which can change fast with the wavelength. The mean index rises by 0.0874 from 656 to 486 nm, for an Abbe number of 18.6, which doesn't count, since the crystal absorbs at or near those wavelengths.", "Sunlight (AM1.5G) offers 15.4 mA/cm² above the band gap of 1.96 eV, of which a film 500 nm thick on a mirror, with no reflection at its front, absorbs 12.4. With only the radiative loss of a perfect absorber with that gap, a film's efficiency would be 18.9%.", "The remaining notes are on the crystal's structure and ground state.", "The crystal's relaxation began in space group C2/c with 14 atoms in the primitive cell, and didn't keep that symmetry."]}, "run_times": {"this_property": ["HSE06 single point with band energies (28 atoms, 12 k-points, bands at 6 k-points, spin-polarised): 49 s on 32 vCPUs (Intel Xeon).", "r²SCAN+rVV10 single point with independent-particle optics (28 atoms, 64 k-points, 288 bands, k·p interpolation between the k-points, spin-polarised): 3.0 min on 16 vCPUs (Intel Xeon).", "r²SCAN+rVV10 single point with independent-particle optics (28 atoms, 64 k-points, 1 k-point for the optics, 62 empty bands, spin-polarised): 95 s on 16 vCPUs (Intel Xeon).", "Together these used 1.7 vCPU-hours."]}}